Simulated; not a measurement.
{"formula": "IrPtGe6S2", "space_group": "P-1", "property": "relaxed structure and formation energy", "method": {"name": "r²SCAN", "program": "dft", "known_error": "On compounds other than oxides and halides in our tests, it missed measured formation enthalpies by 0.06 eV per atom and volumes by 1.6% on average. Its competing phases and elements may have used any of our builds. Put on one zero, their energies agreed within 0.13 meV per atom in nine of ten, but about one magnetic run in fifty ended in another state."}, "notes": ["A learned potential took the relaxation's first steps, and DFT finished it. No distortion of lower symmetry was looked for, except any that an order of spins or orbitals brings, so the crystal may be unstable against one.", "The values with spin–orbit coupling rest on a further run, with no atom moved. All the others leave it out.", "The hull is built from a list of measured and predicted phases of these elements, in the same method. Most of those were relaxed by a learned potential and then loosely by DFT, which in a few left the potential's cell as it was.", "In our tests the cohesive energies of 22 transition metals missed by 0.4 eV per atom on average, and a compound carries its elements' errors in proportion.", "The states at the Fermi level are averaged over about 0.1 eV.", "A label such as Ge1 counts that element's sites, in the structure's order.", "The formation energy is relative to fcc Ir, fcc Pt, diamond Ge and orthorhombic S₈.", "Our list of phases has no other structure of this formula, so none was compared."], "structure": {"cell": {"a": 6.262, "b": 6.303, "c": 6.353, "alpha": 114.08, "beta": 119.24, "gamma": 90.52}, "sites": [["Ir", "1a", 0, 0, 0], ["Pt", "1e", 0.5, 0.5, 0], ["Ge", "2i", 0.1762, 0.6748, 0.093], ["Ge", "2i", 0.1841, 0.2906, 0.4863], ["Ge", "2i", 0.3924, 0.1583, 0.0632], ["S", "2i", 0.2315, 0.6909, 0.4975]], "relaxed_in": "r²SCAN", "before_relaxation": {"source": "a calculated one from the Alexandria database", "space_group": "P-1", "cell": {"a": 6.331, "b": 6.375, "c": 6.435, "alpha": 114.66, "beta": 119.4, "gamma": 90.29}, "sites": [["Ir", "1a", 0, 0, 0], ["Pt", "1e", 0.5, 0.5, 0], ["Ge", "2i", 0.176, 0.6761, 0.0908], ["Ge", "2i", 0.1852, 0.2934, 0.4869], ["Ge", "2i", 0.3892, 0.1604, 0.0604], ["S", "2i", 0.2304, 0.6938, 0.497]]}}, "values": {"formation_energy_eV_per_atom": -0.266, "energy_above_hull_meV_per_atom": 123, "cohesive_energy_eV_per_atom": 4.47, "band_gap_eV": 0.0, "states_at_fermi_level_per_eV_per_atom": 0.31, "unenhanced_sommerfeld_coefficient_mJ_per_K2_per_mol_of_atoms": 0.74, "density_g_per_cm3": 7.64, "volume_Å3_per_atom": 19.28, "magnetic_order": "none", "formation_energy_with_spin_orbit_eV_per_atom": -0.261, "band_gap_with_spin_orbit_eV": 0.0, "states_at_fermi_level_with_spin_orbit_per_eV_per_atom": 0.32, "dimensions_of_bonding": 3, "is_polar": false, "nearest_neighbours_Å": {"Ge–S": 2.37, "Ir–Ge": 2.42, "Pt–Ge": 2.49}, "neighbours": {"Ir": "6 Ge (2 at 2.42, 2 at 2.47 and 2 at 2.48 Å) [octahedron, angles 85 to 95°]", "Pt": "6 Ge (2 at 2.49, 2 at 2.52 and 2 at 2.54 Å) [octahedron, angles 85 to 95°]", "Ge1": "2 S at 2.38 and 3.06 Å, 1 Ir at 2.48 Å, 1 Pt at 2.52 Å and 1 Ge at 2.52 Å", "Ge2": "1 Ir at 2.47 Å, 2 S at 2.51 and 2.66 Å and 1 Pt at 2.54 Å [1 more S at 3.61 Å]", "Ge3": "1 S at 2.37 Å, 1 Ir at 2.42 Å, 1 Pt at 2.49 Å and 1 Ge at 2.50 Å [1 more S at 3.22 Å]", "S": "5 Ge (4 at 2.37 to 2.66 and 1 at 3.06 Å)"}, "lowest_mixture_of_other_formulas": [{"formula": "Ge3Ir2S3", "space_group": "R-3", "share_of_atoms": 0.4, "formation_energy_eV_per_atom": -0.591, "structure_is_from": "OQMD"}, {"formula": "Ge", "share_of_atoms": 0.325}, {"formula": "PtGeS", "space_group": "Pca2_1", "share_of_atoms": 0.15, "formation_energy_eV_per_atom": -0.678, "structure_is_from": "the Materials Project"}, {"formula": "Pt2Ge3", "space_group": "Pnma", "share_of_atoms": 0.125, "formation_energy_eV_per_atom": -0.408, "structure_is_from": "the Materials Project"}], "energy_above_that_mixture_meV_per_atom": 123}, "notes_on_the_results": {"notes": ["No moments survive from a start with parallel spins."]}, "run_times": {"relaxation_and_ground_state": ["The learned potential PET-MAD, first guess at the structure, which DFT may not use (10 atoms): 14 s on 4 vCPUs (AMD EPYC).", "r²SCAN single point (10 atoms, 48 k-points, spin-polarised): 17 s on 4 vCPUs (Intel Xeon).", "r²SCAN single point, 3 runs (10 atoms): from 8 s (180 k-points, light settings) to 17 s (504 k-points) on 16 vCPUs (AMD EPYC), summing to 37 s.", "r²SCAN relaxation (10 atoms, 210 k-points, 7 steps): 15 s on 16 vCPUs (AMD EPYC).", "r²SCAN single point with band energies (10 atoms, 252 k-points, bands at 654 k-points): 24 s on 16 vCPUs (Intel Xeon).", "r²SCAN single point with density of states (10 atoms, 5×5×5 k-mesh, 10×10×10 k-mesh for the density of states): 10 s on 16 vCPUs (AMD EPYC).", "r²SCAN+SOC single point with density of states (10 atoms, 5×5×5 k-mesh, 10×10×10 k-mesh for the density of states): 84 s on 16 vCPUs (AMD EPYC).", "Together these used 47 vCPU-minutes."]}}